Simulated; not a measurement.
{"material": "PtTeS on CdPSe₃", "family": "stacked monolayers of unlike semiconductors", "design": {"first": "CdPSe3", "second": "PtTeS"}, "what": "The band offsets of one monolayer on another. The barrier for an electron is the second sheet's conduction edge less the first's, and for a hole the first's valence edge less the second's. Where a sheet's two faces are of different elements, the one named last faces the other sheet. A polar sheet's free structure may be given either way up. No sheet's stability was tested. Structures are Cartesian, in Å.", "method": "Each free sheet is relaxed in r²SCAN+rVV10 within its structure type, after a rough relaxation in PBEsol. Its band edges against the vacuum are HSE06's, with r²SCAN's shift by spin–orbit coupling. A slightly strained common cell, relaxed in r²SCAN+rVV10, adds the dipole that joining makes. It stands for a twisted or incommensurate stack, on which the spacing and binding depend. The sheets' mixing of states and screening of each other are left out, as are excitons, and an alloy is one ordered cell. All is in VASP, without spin polarisation.", "check_against_measurements": {"summary": "No barrier for electrons was scored against a measurement in this family. Five between dichalcogenides of Mo, W or Pt were missed by 0.07 eV on average (Baranowski 2017, Li 2021, Catanzaro 2023, Zhao 2024, Zhang 2025). The one that was found for another sheet, from MoS₂ into BN, is converted from two measurements for holes that disagree (Xing 2020, Huberich 2026), and the calculation is 1.3 eV under their mean. The barrier for holes failed its check, mostly through doubtful measurements that it missed by up to 2.8 eV, as from WSe₂ into SnS₂ (Zribi 2019). It was 0.4 to 0.5 eV too small into BN from three dichalcogenides (Ulstrup 2019, Sushko 2020, Magorrian 2022), and 0.4 too large from MoSe₂ into PbI₂ (Xiao 2020). From WS₂ into GaS it is 0.97 eV, against 0.58 for stoichiometric GaS and 0.92 for a sulphur-poor film (Lu 2021). The least change below is a guess from those misses. No binding energy was checked.", "properties": {"barrier for electrons": {"bar": "unchecked", "least_change_taken_as_resolved": "0.6 eV"}}, "failed": {"barrier for holes": "an error in a change of 1.12 eV, against a bar of 0.35 and 1.07 for predicting no change, mostly through three doubtful measurements among nine"}}, "caution": "Some of these results are doubtful; see the notes after them.", "first": {"name": "CdPSe3", "formula": "CdPSe3", "structure_type": "a honeycomb of cations around pairs of P, like FePS₃", "edges_against_the_facing_vacuum_eV": {"r2SCAN": {"valence": -5.884, "conduction": -4.01}, "HSE06": {"valence": -6.225, "conduction": -3.851}, "HSE06_with_spin_orbit_shift": {"valence": -6.217, "conduction": -3.848}}, "edges_in_this_cell's_zone": ["K", "Γ"], "gap_eV": 2.368, "least_direct_gap_eV": 2.608, "vacuum_rise_from_far_to_facing_side_eV": 0.0, "before_relaxing": {"symbols": ["Cd", "Cd", "Se", "Se", "Se", "Se", "Se", "Se", "P", "P"], "cell": [[6.65399, 0.0, 0.0], [-3.326995, 5.762524, 0.0], [0.0, 0.0, 17.541777]], "positions": [[0.0, 0.0, 8.876897], [3.326995, 1.920841, 8.66488], [-1.003358, 1.968342, 7.0], [1.120682, 2.036079, 10.541777], [-1.120682, 5.647286, 7.0], [-2.124039, 3.773946, 10.541777], [1.003358, 5.715023, 10.541777], [2.124039, 3.90942, 7.0], [0.0, 3.841683, 7.637101], [0.0, 3.841683, 9.904676]]}, "relaxed": {"symbols": ["Cd", "Cd", "Se", "Se", "Se", "Se", "Se", "Se", "P", "P"], "cell": [[6.523914, 1e-06, 0.0], [-3.261958, 5.649875, 0.0], [0.0, 0.0, 17.546954]], "positions": [[0.0, 0.0, 8.832811], [3.261957, 1.883292, 8.714143], [-1.013118, 1.935481, 7.0], [1.079222, 1.973647, 10.546954], [-1.079223, 5.559521, 7.0], [-2.09234, 3.728418, 10.546954], [1.013117, 5.597686, 10.546954], [2.09234, 3.804749, 7.0], [-0.0, 3.766584, 7.644017], [-0.0, 3.766584, 9.902937]]}}, "second": {"name": "PtTeS", "formula": "PtTeS", "structure_type": "octahedra, like CdI₂", "edges_against_the_facing_vacuum_eV": {"r2SCAN": {"valence": -6.576, "conduction": -5.498}, "HSE06": {"valence": -6.78, "conduction": -5.339}, "HSE06_with_spin_orbit_shift": {"valence": -6.597, "conduction": -5.367}}, "edges_in_this_cell's_zone": ["Γ", "K"], "gap_eV": 1.23, "least_direct_gap_eV": 1.786, "vacuum_rise_from_far_to_facing_side_eV": 1.621, "before_relaxing": {"symbols": ["S", "Pt", "Te"], "cell": [[3.4463, 0.0, 0.0], [-1.72315, 2.984583, 0.0], [0.0, 0.0, 17.243592]], "positions": [[-0.0, 1.989722, 7.0], [0.0, 0.0, 8.359818], [1.72315, 0.994861, 10.243592]]}, "relaxed": {"symbols": ["S", "Pt", "Te"], "cell": [[3.755893, 0.0, 0.0], [-1.877947, 3.252699, 0.0], [0.0, 0.0, 16.6527]], "positions": [[-0.0, 2.168466, 7.0], [-0.0, 0.0, 8.208981], [1.877947, 1.084233, 9.6527]]}}, "alignment": "type II, with electrons in PtTeS and holes in CdPSe₃, 1.11 eV apart", "barriers_from_first_into_second_eV": {"electron": -1.262, "hole": 0.124}, "stack": {"principal_strains": [[0.0191, 0.0191], [-0.0181, -0.0181]], "spacing_A": 3.341, "rigid_binding_meV_per_A2": 14.2, "rise_of_second_sheet_by_the_dipole_eV": 0.257, "before_relaxing": {"symbols": ["Cd", "Cd", "Se", "Se", "Se", "Se", "Se", "Se", "P", "P", "Cd", "Cd", "Se", "Se", "Se", "Se", "Se", "Se", "P", "P", "Cd", "Cd", "Se", "Se", "Se", "Se", "Se", "Se", "P", "P", "Cd", "Cd", "Se", "Se", "Se", "Se", "Se", "Se", "P", "P", "S", "Pt", "Te", "S", "Pt", "Te", "S", "Pt", "Te", "S", "Pt", "Te", "S", "Pt", "Te", "S", "Pt", "Te", "S", "Pt", "Te", "S", "Pt", "Te", "S", "Pt", "Te", "S", "Pt", "Te", "S", "Pt", "Te", "S", "Pt", "Te", "S", "Pt", "Te"], "cell": [[13.297243, 0.0, 0.0], [-6.648621, 11.515751, 0.0], [0.0, 0.0, 23.538654]], "positions": [[0.0, 0.0, 8.832811], [3.324311, 1.919291, 8.714143], [-1.032484, 1.972479, 7.0], [1.099852, 2.011374, 10.546954], [-1.099852, 5.665794, 7.0], [-2.132335, 3.799689, 10.546954], [1.032484, 5.704688, 10.546954], [2.132337, 3.877478, 7.0], [1e-06, 3.838584, 7.644017], [1e-06, 3.838584, 9.902937], [-3.32431, 5.757876, 8.832811], [1e-06, 7.677167, 8.714143], [-4.356794, 7.730354, 7.0], [-2.224458, 7.76925, 10.546954], [-4.424162, 11.42367, 7.0], [-5.456646, 9.557564, 10.546954], [-2.291826, 11.462564, 10.546954], [-1.191974, 9.635354, 7.0], [-3.32431, 9.59646, 7.644017], [-3.32431, 9.59646, 9.902937], [6.648621, -0.0, 8.832811], [9.972932, 1.919291, 8.714143], [5.616138, 1.972479, 7.0], [7.748473, 2.011374, 10.546954], [5.54877, 5.665794, 7.0], [4.516286, 3.799689, 10.546954], [7.681106, 5.704688, 10.546954], [8.780958, 3.877478, 7.0], [6.648622, 3.838584, 7.644017], [6.648622, 3.838584, 9.902937], [3.324311, 5.757876, 8.832811], [6.648622, 7.677167, 8.714143], [2.291827, 7.730354, 7.0], [4.424163, 7.76925, 10.546954], [2.224459, 11.42367, 7.0], [1.191976, 9.557564, 10.546954], [4.356795, 11.462564, 10.546954], [5.456648, 9.635354, 7.0], [3.324312, 9.59646, 7.644017], [3.324312, 9.59646, 9.902937], [9.515783, 1.351103, 13.885954], [11.050081, 2.827481, 15.094935], [9.004351, 3.418033, 16.538654], [6.958621, 4.008584, 13.885954], [8.492919, 5.484962, 15.094935], [6.447189, 6.075514, 16.538654], [5.935756, 0.465276, 13.885954], [7.470054, 1.941654, 15.094935], [5.424324, 2.532206, 16.538654], [4.401459, 6.666065, 13.885954], [5.935757, 8.142443, 15.094935], [3.890027, 8.732995, 16.538654], [3.378594, 3.122757, 13.885954], [4.912892, 4.599135, 15.094935], [2.867162, 5.189687, 16.538654], [-4.292892, 11.0952, 13.885954], [3.890027, 1.055827, 15.094935], [1.844297, 1.646379, 16.538654], [1.844297, 9.323546, 13.885954], [3.378595, 10.799924, 15.094935], [1.332865, 11.390476, 16.538654], [0.821432, 5.780238, 13.885954], [2.35573, 7.256616, 15.094935], [0.31, 7.847168, 16.538654], [-0.201433, 2.23693, 13.885954], [1.332865, 3.713308, 15.094935], [-0.712865, 4.30386, 16.538654], [5.424324, 10.209373, 13.885954], [0.31, 0.17, 15.094935], [11.561513, 0.760552, 16.538654], [-1.73573, 8.437719, 13.885954], [-0.201432, 9.914097, 15.094935], [-2.247162, 10.504649, 16.538654], [10.538648, 4.894411, 13.885954], [-1.224297, 6.370789, 15.094935], [-3.270027, 6.961341, 16.538654], [7.981486, 7.551892, 13.885954], [-3.781459, 9.02827, 15.094935], [7.470054, 9.618822, 16.538654]]}, "relaxed": {"symbols": ["Cd", "Cd", "Se", "Se", "Se", "Se", "Se", "Se", "P", "P", "Cd", "Cd", "Se", "Se", "Se", "Se", "Se", "Se", "P", "P", "Cd", "Cd", "Se", "Se", "Se", "Se", "Se", "Se", "P", "P", "Cd", "Cd", "Se", "Se", "Se", "Se", "Se", "Se", "P", "P", "S", "Pt", "Te", "S", "Pt", "Te", "S", "Pt", "Te", "S", "Pt", "Te", "S", "Pt", "Te", "S", "Pt", "Te", "S", "Pt", "Te", "S", "Pt", "Te", "S", "Pt", "Te", "S", "Pt", "Te", "S", "Pt", "Te", "S", "Pt", "Te", "S", "Pt", "Te"], "cell": [[13.297243, 0.0, 0.0], [-6.648621, 11.515751, 0.0], [0.0, 0.0, 23.583406]], "positions": [[0.000238, -0.001629, 8.818987], [3.323851, 1.921514, 8.708133], [-1.024427, 1.992286, 7.005485], [1.101792, 2.027474, 10.503932], [-1.085356, 5.64096, 7.006644], [-2.096452, 3.79507, 10.516082], [1.030752, 5.681061, 10.476782], [2.107635, 3.872101, 7.0], [0.002168, 3.833225, 7.626043], [0.004801, 3.82965, 9.87466], [-3.328227, 5.757231, 8.81827], [-0.000918, 7.677805, 8.696092], [-4.350442, 7.756137, 7.00288], [-2.251581, 7.773024, 10.488827], [-4.408383, 11.404924, 7.008045], [-5.437112, 9.562583, 10.517557], [-2.299189, 11.429834, 10.523786], [-1.221106, 9.633013, 7.006815], [-3.328365, 9.596117, 7.631828], [-3.329758, 9.595687, 9.884372], [6.64845, 0.004375, 8.818866], [9.970724, 1.916377, 8.709181], [5.625622, 1.997615, 7.01171], [7.733365, 2.033427, 10.521139], [5.565329, 5.645351, 7.009455], [4.547977, 3.806531, 10.520104], [7.674548, 5.684618, 10.519963], [8.757898, 3.873783, 7.008144], [6.652109, 3.839893, 7.637094], [6.652098, 3.840701, 9.887733], [3.328672, 5.754777, 8.815634], [6.652209, 7.676679, 8.709975], [2.305992, 7.754772, 7.004995], [4.401592, 7.800362, 10.519911], [2.241464, 11.405854, 7.000691], [1.201328, 9.567613, 10.479753], [4.339906, 11.446321, 10.511396], [5.432504, 9.631109, 7.009528], [3.323539, 9.600517, 7.629139], [3.321701, 9.602446, 9.878871], [9.51595, 1.354039, 13.84227], [11.044862, 2.831714, 15.086291], [8.998583, 3.420589, 16.582236], [6.956256, 4.003468, 13.843565], [8.488755, 5.486333, 15.083986], [6.443057, 6.072396, 16.578999], [5.943354, 0.468205, 13.841348], [7.471699, 1.941546, 15.083033], [5.427246, 2.525787, 16.580013], [4.403015, 6.651684, 13.853717], [5.937554, 8.138777, 15.08048], [3.899817, 8.73714, 16.580508], [3.369321, 3.120634, 13.847071], [4.913221, 4.592934, 15.085123], [2.870239, 5.181178, 16.583406], [-4.293003, 11.099695, 13.838043], [3.890503, 1.054465, 15.080189], [1.845701, 1.640482, 16.574637], [1.85678, 9.319715, 13.866373], [3.384276, 10.801144, 15.085789], [1.341524, 11.395452, 16.581519], [0.817197, 5.785479, 13.874536], [2.360334, 7.256093, 15.100097], [0.311007, 7.850597, 16.583013], [-0.215169, 2.242273, 13.849939], [1.329366, 3.711247, 15.092084], [-0.718568, 4.302895, 16.582441], [5.42716, 10.202212, 13.840611], [0.308972, 0.169518, 15.078497], [11.564218, 0.766487, 16.576372], [-1.727453, 8.448797, 13.861267], [-0.197965, 9.91843, 15.091142], [-2.24882, 10.506259, 16.575403], [-2.768255, 4.90375, 13.849626], [-1.227175, 6.374071, 15.094834], [-3.278941, 6.963887, 16.579813], [7.983955, 7.549638, 13.83712], [-3.782691, 9.029788, 15.081458], [7.467208, 9.618652, 16.57091]]}}, "notes_on_the_results": {"warnings": ["One barrier is too near zero for this method to settle the type of alignment."]}, "run_times": ["r²SCAN+rVV10 relaxation of a free sheet in VASP, on 5×5 k-points (10 atoms): 875 s on 16 vCPUs (AMD EPYC).", "r²SCAN and HSE06 bands of a free sheet in VASP, on 6×6 k-points (10 atoms): 151 s on 60 vCPUs (AMD EPYC).", "r²SCAN bands of a free sheet with spin–orbit coupling in VASP, on 6×6 k-points (10 atoms): 87 s on 60 vCPUs (AMD EPYC).", "r²SCAN+rVV10 relaxation of a free sheet in VASP, on 8×8 k-points (3 atoms): 341 s on 16 vCPUs (Intel Xeon).", "r²SCAN and HSE06 bands of a free sheet in VASP, on 12×12 k-points (3 atoms): 122 s on 16 vCPUs (AMD EPYC).", "r²SCAN bands of a free sheet with spin–orbit coupling in VASP, on 24×24 k-points (3 atoms): 206 s on 16 vCPUs (Intel Xeon).", "r²SCAN+rVV10 search for the stack's spacing in VASP, on 2×2 k-points (79 atoms): 1,004 s on 60 vCPUs (AMD EPYC).", "r²SCAN+rVV10 relaxation of the stack in VASP, on 2×2 k-points (79 atoms): 2,271 s on 60 vCPUs (AMD EPYC).", "r²SCAN+rVV10 energy and dipole of the stack in VASP, on 2×2 k-points (79 atoms): 777 s on 60 vCPUs (AMD EPYC).", "r²SCAN+rVV10 energy and dipole of the stack's lower sheet in VASP, on 2×2 k-points (40 atoms): 326 s on 60 vCPUs (AMD EPYC).", "r²SCAN+rVV10 energy and dipole of the stack's upper sheet in VASP, on 2×2 k-points (39 atoms): 342 s on 60 vCPUs (AMD EPYC)."]}